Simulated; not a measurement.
{"formula": "Ba2InBiSb", "space_group": "P2_1/m", "property": "electric field gradients and quadrupole couplings", "method": {"name": "r²SCAN+rVV10", "program": "dft", "known_error": "In our tests on 74 crystals, 83 quadrupole couplings of various elements lay typically 10% from the measured ones, and within 25% four times in five, though small ones can be far off."}, "notes": ["The gradients are for atoms at rest. Vzz is the tensor's principal value of largest size. A coupling is the size of eQVzz/h, for the isotope's tabulated quadrupole moment Q (Stone, IAEA, INDC(NDS)-0833, 2021, and for Bi arXiv:2503.19488). A site's number counts its element's sites in the structure's order. The gradients are calculated with harder PAW data than usual, which can change the gradients at elements other than Bi by about a tenth.", "Spin–orbit coupling is left out, which can move the gradients at and beside In, Bi and Sb. In our tests it moved some heavy elements' by next to nothing, and Bi's in Bi₂Se₃ by over half."], "caution": "Some of these results are doubtful; see the notes after them.", "values": {"sites": {"Ba1": {"Vzz_1e21_V_per_m2": 2.07, "asymmetry": 0.01, "isotope": "137Ba", "quadrupole_coupling_size_MHz": 11.8, "highest_NQR_line_MHz": 5.9}, "Ba2": {"Vzz_1e21_V_per_m2": 2.67, "asymmetry": 0.24, "isotope": "137Ba", "quadrupole_coupling_size_MHz": 15.2, "highest_NQR_line_MHz": 7.68}, "In": {"Vzz_1e21_V_per_m2": -12.2, "asymmetry": 0.85, "isotope": "115In", "quadrupole_coupling_size_MHz": 229, "highest_NQR_line_MHz": 35.8}, "Bi": {"Vzz_1e21_V_per_m2": 52.9, "asymmetry": 0.92, "Vzz_axis": "along b", "isotope": "209Bi", "quadrupole_coupling_size_MHz": 540, "highest_NQR_line_MHz": 83.4}, "Sb": {"Vzz_1e21_V_per_m2": 21.0, "asymmetry": 0.04, "isotope": "121Sb", "quadrupole_coupling_size_MHz": 276, "highest_NQR_line_MHz": 82.7}}}, "structure": {"cell": {"a": 8.372, "b": 5.538, "c": 8.452, "beta": 91.54}, "sites": [["Ba", "2e", 0.0104, 0.25, 0.2546], ["Ba", "2e", 0.518, 0.25, 0.3116], ["In", "2e", 0.3308, 0.25, 0.9373], ["Bi", "2e", 0.7174, 0.25, 0.9154], ["Sb", "2e", 0.227, 0.25, 0.6116]], "relaxed_in": "r²SCAN+rVV10", "starting_structure": "a calculated one from the Alexandria database"}, "ground_state": {"method": "r²SCAN+rVV10", "program": "dft", "energy_above_hull_meV_per_atom": 55, "magnetic_order": "none"}, "notes_on_the_results": {"notes": ["By Löwdin's projections, Bi's p orbital along the axis of Vzz holds 1.00 electrons, and the two across it 1.28 each on average. These counts move charge from anions to cations, so they compare only between sites with like neighbours, and to about 0.03 electron. In our tests such counts followed large changes of a gradient, but not always those of about 10%.", "At Ba1, Ba2, In and Sb, a coarser mesh of k-points may change the gradient by up to a quarter, or by 0.04 × 10²¹ V/m² where it is small.", "Where the asymmetry is near 1, Vzz's sign and axis say little."]}, "run_times": {"this_property": ["r²SCAN+rVV10 single point with electric field gradients, 2 runs (10 atoms, 800 eV cutoff): 81 s (480 k-points) and 2.0 min (980 k-points) on 16 vCPUs (AMD EPYC).", "r²SCAN+rVV10 single point (10 atoms, 216 k-points): 25 s on 16 vCPUs (AMD EPYC).", "Together these used 61 vCPU-minutes."]}}